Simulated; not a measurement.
{"formula": "SrPd2F11", "space_group": "I4/mcm", "property": "electric field gradients and quadrupole couplings", "method": {"name": "r²SCAN", "program": "dft", "known_error": "In our tests on 74 crystals, none a known magnet or with a U, 83 quadrupole couplings lay typically 10% from the measured ones, but small ones can be far off, and in four salts with nearly degenerate d orbitals Fe's Mössbauer splittings were mostly 1.6 to 3 times too large."}, "notes": ["The gradients are for atoms at rest. Vzz is the tensor's principal value of largest size. A coupling is the size of eQVzz/h, for the isotope's tabulated quadrupole moment Q (Stone, IAEA, INDC(NDS)-0833, 2021). A site's number counts its element's sites in the structure's order.", "The gradients are those of the magnetic state, whose order, uneven filling of the orbitals or slight distortion can give a site a gradient or an asymmetry that the structure's symmetry forbids. Where it makes a site's atoms differ, the largest is given. An NQR line leaves out the hyperfine field of that order, which would split it.", "The remaining notes are on the crystal's structure and ground state.", "Without a U, r²SCAN can turn an insulating oxide or halide with moments into a metal.", "r²SCAN can give a metal moments that are too large, or that the real one lacks, and can choose the wrong order."], "caution": "Some of these results are doubtful; see the notes after them.", "values": {"sites": {"Sr": {"Vzz_1e21_V_per_m2": 2.38, "asymmetry": 0.0, "Vzz_axis": "along c", "isotope": "87Sr", "quadrupole_coupling_size_MHz": 17.5, "highest_NQR_line_MHz": 2.92}, "Pd": {"Vzz_1e21_V_per_m2": null}, "F1": {"Vzz_1e21_V_per_m2": 24.3, "asymmetry": 0.04}, "F2": {"Vzz_1e21_V_per_m2": 30.3, "asymmetry": 0.08}, "F3": {"Vzz_1e21_V_per_m2": 22.7, "asymmetry": 0.03}}}, "structure": {"cell": {"a": 8.934, "c": 10.621}, "sites": [["Sr", "4a", 0, 0, 0.25], ["Pd", "8h", 0.158, 0.658, 0], ["F", "4d", 0, 0.5, 0], ["F", "8h", 0.3025, 0.8025, 0], ["F", "32m", 0.0544, 0.2336, 0.3738]], "relaxed_in": "r²SCAN", "starting_structure": "a calculated one from the Alexandria database"}, "ground_state": {"method": "r²SCAN", "program": "dft", "energy_above_hull_meV_per_atom": 32, "magnetic_order": "ferromagnetic", "kind_of_order_is_decided_in_this_method": false}, "notes_on_the_results": {"notes": ["In 10²¹ V/m², Vzz comes out as +7.13 (asymmetry 0.38) at Pd. That isn't given as a value, since it's what is left of large parts that cancel, on which our codes have disagreed.", "At F1, F2 and F3, a coarser mesh of k-points may change the gradient by up to a quarter, or by 0.04 × 10²¹ V/m² where it is small.", "The remaining notes are on the crystal's structure and ground state.", "The magnetic order is undecided, since the lowest states are too close to rank with confidence.", "The ground state's Fermi level lies about 0.1 eV below a gap of about 1.6 eV, with 2 holes between them for every 28 atoms."]}, "run_times": {"this_property": ["r²SCAN single point with electric field gradients, 2 runs (28 atoms, spin-polarised): 27 s (5×5×5 k-mesh) and 36 s (256 k-points) on 16 vCPUs (AMD EPYC)."]}}